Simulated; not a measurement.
{"step": "C• + H₂ → C–H + H", "site": "a dangling bond on C, backed by three Si", "place": "0.9 Å into the 4H-SiC from interface 2, the C face, (000-1), of 4H-SiC under nitrided SiO₂", "stack": "nitrided SiO₂ on the polar faces of 4H-SiC", "series": ["the step X• + H₂ → X–H + H (X is the site's own atom), at the dangling bonds in a stack of nitrided SiO₂ on the polar faces of 4H-SiC"], "model": "The clean cell has 283 atoms and is 11.1 × 11.1 Å in the plane. It repeats 15 Å of 4H-SiC and 12 Å of amorphous SiO₂, with no vacuum. In the plane the 4H-SiC has r²SCAN's lattice constant (a = 3.078 Å). The film is one small, fully bonded network of about 2.3 g/cm³, which stands in for the glass. It has five N atoms near interface 1, but its band edges and permittivity are taken as the pure oxide's. Interface 1 has six Si–O and five Si–N bonds to the film, with one C adatom on three Si. Interface 2 has three C–Si and three C–O bonds to the film, with eight threefold N atoms in place of C. The cell is one of 48 networks that were annealed by switching bonds under a model of springs, with three H atoms on chosen sorts of site. The learned potential PET-MAD relaxed the lowest, and r²SCAN chose among eight for a low energy, a clean gap, a small field in the channel and a usual density. The cell was aged until 47 anneals and pushes with PET-MAD proposed nothing that r²SCAN put 0.01 eV lower. r²SCAN then relaxed its atoms and its period. A real interface has many local structures, and this is only one.", "method": "Plane-wave PAW DFT in our DFT code, with waves that fade out about a cutoff of 510 eV and end at 561, the one k-point (¼, ¼, ¼) and 0.01 eV of Gaussian smearing. A model of springs sketched routes for this step, with its possible partners and the sides from which they meet. PET-MAD and another learned potential followed those, and proposed 2 routes. The meta-GGA r²SCAN took a single point at each one's top, and relaxed the ends of each, with all atoms free in a fixed lattice. It ran a climbing-image nudged elastic band of five inner images on 1 of them. The screened hybrid HSE06 then relaxed that route's ends and band again. The values in the double range-separated hybrid HISS and the long-range corrected hybrid LC-ωPBE are single points on HSE06's structures. The values in r²SCAN+rVV10 and the GGA RPBE are single points on r²SCAN's structures. The periodic images of each stage's fitted dipole are removed by this study's own model of layered dielectrics. Every functional's start, top and end were solved with a search for lower electronic states. This is one step at one site of one model, and another mechanism can be lower. The energies have no vibrations, tunnelling or temperature.", "known_errors": "Against 10 measured activation energies of H₂'s reaction with dangling bonds and of the H's loss, with zero-point terms, HSE06 was 0.35 eV off on average (16% of their size). That missed our marks, but beat predicting no change between like cases. The others' mean misses were: HISS 0.36 eV (17%), r²SCAN 0.39 eV (18%). At the Si and Ge of a channel, its barriers counted from H₂ in the gas were on average 0.33 eV too low (21%), and its energies to free an H atom 0.48 eV too high (18%). Some of the measured barriers count from H₂ dissolved in the oxide, which could move that first error by 0.1 eV (6%) either way. Those are all in Si, SiGe, SiC or SiO₂, and no other material's, passivant's or step's energy was checked. In 162 cases drawn at random, a wider search from another seed found a top over 0.1 eV lower in r²SCAN for 11, by up to 1.05 eV (65% of its barrier). In 124 cases, VASP's r²SCAN barrier on the same structures differed by 0.01 eV on average (0.9%). A site alone was relaxed once from the clean stack's structure, with no search for lower forms. ", "conventions": "The reaction energy is the end's less the start's. Each is this route's own local minimum, with the reactants or the products side by side, and their lowest form can lie well under it. Atoms keep their numbers in the clean stack, but for added ones and the site's own H, which follow those, and z runs across the layers. Each near atom is given in one periodic image, so a bond may cross the cell's edge. An IAO charge is an atom's charge in our DFT code's intrinsic atomic orbitals.", "bonds_in_HSE06": {"broken": ["H284–H285"], "formed": ["C3–H284"]}, "barrier_eV": {"HSE06": 0.13, "HISS": 0.26, "LC-ωPBE": 0.23, "r²SCAN": 0.13, "r²SCAN+rVV10": 0.12, "RPBE": 0.04}, "reverse_barrier_eV": {"HSE06": 0.12, "HISS": 0.2, "LC-ωPBE": 0.25, "r²SCAN": 0.08, "r²SCAN+rVV10": 0.08, "RPBE": 0.0}, "reaction_energy_eV": {"HSE06": 0.0, "HISS": 0.06, "LC-ωPBE": -0.02, "r²SCAN": 0.05, "r²SCAN+rVV10": 0.04, "RPBE": 0.04}, "eV over the neutral dangling bond alone and H₂ in the gas": {"start": {"HSE06": 0.69, "HISS": 0.59, "LC-ωPBE": 0.64, "r²SCAN": 0.62, "r²SCAN+rVV10": 0.52, "RPBE": 1.11}, "top": {"HSE06": 0.82, "HISS": 0.85, "LC-ωPBE": 0.87, "r²SCAN": 0.76, "r²SCAN+rVV10": 0.64, "RPBE": 1.15}, "end": {"HSE06": 0.69, "HISS": 0.65, "LC-ωPBE": 0.62, "r²SCAN": 0.67, "r²SCAN+rVV10": 0.56, "RPBE": 1.15}}, "eV over the neutral passivated site alone and a free H atom": {"start": {"HSE06": 0.48, "HISS": 0.41, "LC-ωPBE": 0.51, "r²SCAN": 0.23, "r²SCAN+rVV10": 0.17, "RPBE": 0.63}, "top": {"HSE06": 0.6, "HISS": 0.67, "LC-ωPBE": 0.74, "r²SCAN": 0.36, "r²SCAN+rVV10": 0.29, "RPBE": 0.67}, "end": {"HSE06": 0.48, "HISS": 0.46, "LC-ωPBE": 0.49, "r²SCAN": 0.28, "r²SCAN+rVV10": 0.21, "RPBE": 0.67}}, "reaction_energy_between_the_separated_parts_eV": {"HSE06": 0.21, "HISS": 0.19, "LC-ωPBE": 0.13, "r²SCAN": 0.39, "r²SCAN+rVV10": 0.35, "RPBE": 0.48}, "agreement_of_the_functionals": {"spread_of_the_barrier": "0.22 eV, or 169% of HSE06's barrier", "all_give_the_reaction_energy_one_sign": false}, "paths": {"HSE06": {"distance_along_it_angstrom": [0.0, 0.38, 0.72, 1.07, 1.39, 1.67, 2.0], "uncorrected_energy_eV": [0.0, 0.01, 0.02, 0.05, 0.13, 0.03, 0.0], "lengths_angstrom": {"C3–H284": [2.39, 2.14, 1.89, 1.7, 1.35, 1.12, 1.1], "H284–H285": [0.74, 0.74, 0.75, 0.77, 0.9, 1.27, 1.46]}}, "r²SCAN": {"distance_along_it_angstrom": [0.0, 0.37, 0.7, 1.02, 1.4, 1.64, 1.85], "uncorrected_energy_eV": [0.0, 0.01, 0.02, 0.03, 0.13, 0.06, 0.05], "lengths_angstrom": {"C3–H284": [2.38, 2.14, 1.89, 1.73, 1.33, 1.13, 1.12], "H284–H285": [0.74, 0.74, 0.75, 0.76, 0.92, 1.24, 1.36]}}}, "hydrogen's_vibrations_in_r²SCAN": {"moving_atoms_with_all_others_held": ["H284", "H285"], "harmonic_modes_per_cm": {"start": [340, 445, 485, 555, 743, 4402], "top": ["882i", 431, 547, 972, 1074, 1626], "end": [344, 378, 765, 903, 957, 2521], "H₂ in the gas": [4437]}, "zero_point_energy_to_add_eV": {"barrier": {"H": -0.144, "D": -0.102}, "top_over_H₂_in_the_gas": {"H": 0.01, "D": 0.01}, "reverse_barrier": {"H": -0.076, "D": -0.053}, "reaction_energy": {"H": -0.068, "D": -0.048}}}, "rates": {"about": "Estimates as (kT/h) exp(−barrier/kT), with any zero-point term above, and with no entropy or tunnelling. They are for atoms that already lie as at that end, so the supply of a reactant isn't in them. A barrier under 0.15 eV has none, nor has a path with no top between its ends, or an end that is held or that lies over a dip. The isotope ratio is from the harmonic partition functions of the modes above. An error of 0.1 eV is a factor of 18 at 125 °C, and of 6 at 400 °C.", "reverse at 125 °C": {"log10_per_second": {"LC-ωPBE": 10.7}, "rate_over_that_with_D_for_every_moving_H": 2.3}, "reverse at 400 °C": {"log10_per_second": {"LC-ωPBE": 11.8}, "rate_over_that_with_D_for_every_moving_H": 1.8}}, "electrons_in_HSE06": {"gap of 4H-SiC, eV": 3.13, "start": {"iao_charges": {"H284": 0.02, "H285": 0.0, "C3": -0.83}, "hirshfeld_spins": {"C3": 0.6}, "localised orbitals over the valence edge of 4H-SiC": [{"eV": -0.17, "spin": "up", "filling": 1.0, "largest_shares": {"C3": 0.21, "C32": 0.04, "C35": 0.04, "C33": 0.04}}, {"eV": 2.49, "spin": "down", "filling": 0.0, "largest_shares": {"C3": 0.51}}]}, "top": {"iao_charges": {"H284": 0.09, "H285": 0.01, "C3": -0.89}, "hirshfeld_spins": {"C3": 0.35, "H285": 0.28, "H284": 0.07}, "localised orbitals over the valence edge of 4H-SiC": [{"eV": 0.09, "spin": "up", "filling": 1.0, "largest_shares": {"C3": 0.27, "H285": 0.24, "H284": 0.08, "C32": 0.04}}, {"eV": 2.71, "spin": "down", "filling": 0.0, "largest_shares": {"H285": 0.3, "C3": 0.29, "H284": 0.09}}]}, "end": {"iao_charges": {"H284": 0.17, "H285": 0.0, "C3": -0.96}, "hirshfeld_spins": {"H285": 0.56}, "localised orbitals over the valence edge of 4H-SiC": [{"eV": 3.58, "spin": "down", "filling": 0.0, "largest_shares": {"H285": 0.41}}]}}, "ends_in_HSE06": {"start": [{"atom": "H284", "bonds_angstrom": {"H285": 0.741}}, {"atom": "H285", "bonds_angstrom": {"H284": 0.741}}, {"atom": "C3", "bonds_angstrom": {"Si17": 1.841, "Si20": 1.859, "Si18": 1.872}, "bond_angles_degrees": [112.9, 114.3, 119.2]}], "end": [{"atom": "H284", "bonds_angstrom": {"C3": 1.102}}, {"atom": "H285", "bonds_angstrom": {}}, {"atom": "C3", "bonds_angstrom": {"H284": 1.102, "Si17": 1.863, "Si20": 1.877, "Si18": 1.904}, "bond_angles_degrees": [104.1, 107.1, 109.0, 109.1, 111.6, 115.5]}]}, "near_atoms_in_HSE06_angstrom": {"start": {"H285": [0.0, -0.22, -0.03], "H284": [0.39, 0.39, 0.13], "C3": [-0.55, -0.01, 2.29], "O224": [0.68, -0.38, -2.3], "O252": [-2.37, -0.23, -0.06], "O275": [1.35, 2.1, 0.53], "O250": [1.39, -2.15, -0.59], "Si196": [-2.18, 1.32, -0.49], "O277": [-1.31, 1.32, -1.85], "Si198": [1.97, -1.06, -1.63], "Si197": [0.07, 1.06, -2.65], "O257": [-1.3, -2.53, -0.38], "O270": [-1.52, 2.43, 0.53], "Si20": [1.21, 0.45, 2.66], "Si203": [0.18, -3.04, 0.06], "O283": [2.93, -0.01, -0.86], "Si217": [-2.61, -1.8, 0.24], "O281": [1.08, 2.2, -2.14], "Si17": [-0.97, -1.76, 2.68], "C8": [1.57, 2.23, 1.94], "Si18": [-1.92, 1.19, 2.73], "C35": [1.15, 0.5, 4.54], "C32": [-0.99, -1.75, 4.55]}, "top, those over 0.1 Å from the start": {"H285": [0.0, 0.0, 0.0], "H284": [-0.28, -0.01, 0.85], "C3": [-0.51, -0.01, 2.18], "O224": [0.63, -0.35, -2.18], "O252": [-2.45, -0.23, -0.11]}, "end, those over 0.1 Å from the start": {"H285": [0.25, 0.25, -0.18], "H284": [-0.48, -0.01, 1.05], "C3": [-0.52, -0.02, 2.15]}}, "run_times": ["r²SCAN relaxation in our DFT code (283 atoms): 42 s on 16 vCPUs (AMD EPYC).", "r²SCAN single point with a search for lower states in our DFT code, 5 runs (282 to 284 atoms): 96 to 280 s each on 16 vCPUs (AMD EPYC).", "sketches of the reaction's routes from a model of springs: 2 s on 2 vCPUs (AMD EPYC).", "searches for saddles and their ends with a learned potential, and not DFT (284 atoms): 13 s on one shared H100.", "r²SCAN single point in our DFT code, 2 runs (284 atoms): 60 to 61 s each on 16 vCPUs (AMD EPYC).", "r²SCAN relaxation of a reaction's end in our DFT code, 5 runs (282 to 284 atoms): 161 to 299 s each on 16 vCPUs (AMD EPYC, Intel Xeon).", "search of the reaction's routes with the learned potential PET-MAD (284 atoms): 839 s on 16 vCPUs (Intel Xeon).", "r²SCAN elastic band in our DFT code (284 atoms): 981 s on 16 vCPUs (AMD EPYC).", "HSE06 relaxation in our DFT code (283 atoms): 272 s on 16 vCPUs (AMD EPYC).", "HSE06 single point with a search for lower states in our DFT code (283 atoms): 34 s on one H100.", "HSE06 relaxation of a reaction's end in our DFT code, 3 runs (282 to 284 atoms): 676 to 946 s each on 16 vCPUs (AMD EPYC 9755, Intel Xeon, Intel Xeon 6975P-C).", "HSE06 elastic band in our DFT code (284 atoms): 4,698 s on 32 vCPUs (Intel Xeon).", "HSE06 single point with a search for lower states in our DFT code, 4 runs (282 to 284 atoms): 443 to 2,030 s each on 32 vCPUs (AMD EPYC, Intel Xeon).", "HISS single point with a search for lower states in our DFT code, 4 runs (282 to 284 atoms): 522 to 861 s each on 32 vCPUs (AMD EPYC, Intel Xeon).", "HISS single point with a search for lower states in our DFT code (283 atoms): 56 s on one H200.", "RPBE single point with a search for lower states in our DFT code, 5 runs (282 to 284 atoms): 101 to 288 s each on 16 vCPUs (AMD EPYC, Intel Xeon).", "r²SCAN+rVV10 single point with a search for lower states in our DFT code, 5 runs (282 to 284 atoms): 126 to 354 s each on 16 vCPUs (AMD EPYC, Intel Xeon).", "LC-ωPBE single point with a search for lower states in our DFT code, 4 runs (282 to 284 atoms): 1,424 to 2,372 s each on 32 vCPUs (AMD EPYC, Intel Xeon).", "LC-ωPBE single point with a search for lower states in our DFT code (283 atoms): 79 s on one H200.", "r²SCAN displacements of hydrogen in our DFT code, 3 runs (284 atoms): 405 to 774 s each on 16 vCPUs (AMD EPYC, Intel Xeon 6975P-C)."]}